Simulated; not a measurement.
{"series": "Loss of H from BHₙEt₃₋ₙ as a radical, in the gas", "what_changes": "the number of H ligands, n", "about": "These values are gathered from the members' own records, and the series may have further members that aren't given here. A pair of members is compared in the methods that have both. The methods disagree on it if two put it in opposite orders, each by more than any stated margin, and it's otherwise too close to tell if one is within that margin. Signs are counted likewise. A percentage is null where the mean size is within the margin. Agreement between methods doesn't show that they're right.", "quantities": [{"quantity": "the reaction's enthalpy at 298 K, in kJ/mol", "methods_and_checks": ["Single points, in Gaussian bases, on PBE0-D3(BJ) structures, with shared vibrational and spin–orbit terms. CCSD(T) is in a triple-zeta basis, with MP2's correction to quadruple zeta. A member may never have been made. The check that follows covers only the members that are marked as within it. On 36 measured main-group bond enthalpies (nearly all to H, halogens or alkyls, and none of them to Ga or In), ωB97M-V is off by a mean of 10 kJ/mol (3.1%), and passes the marks that were set beforehand."], "members": [{"member": "BHEt2", "ωB97M-V": 437.4, "PBE0-D3(BJ)": 414.0, "r²SCAN-D4": 411.9, "ωB97M(2)": 434.0, "CCSD(T)": 432.5}, {"member": "BH2Et", "ωB97M-V": 438.8, "PBE0-D3(BJ)": 417.2, "r²SCAN-D4": 414.6, "ωB97M(2)": 435.9, "CCSD(T)": 434.2}, {"member": "BH3", "ωB97M-V": 444.8, "PBE0-D3(BJ)": 423.9, "r²SCAN-D4": 421.3, "ωB97M(2)": 441.0, "CCSD(T)": 438.9}], "agreement": {"margin": 4.0, "all methods": {"on_each_member's_sign": {"agree": 3, "disagree": 0}, "on_each_pair's_order": {"agree": 2, "disagree": 0, "too_close_to_tell": 1}}, "PBE0-D3(BJ) against ωB97M-V": {"on_each_member's_sign": {"agree": 3, "disagree": 0}, "on_each_pair's_order": {"agree": 2, "disagree": 0, "too_close_to_tell": 1}, "mean_difference": -22.0, "mean_absolute_difference_as_percent_of_the_mean_size": 5.0, "mean_absolute_difference_in_changes_between_members_as_percent_of_their_mean_size": 33.8}, "r²SCAN-D4 against ωB97M-V": {"on_each_member's_sign": {"agree": 3, "disagree": 0}, "on_each_pair's_order": {"agree": 2, "disagree": 0, "too_close_to_tell": 1}, "mean_difference": -24.4, "mean_absolute_difference_as_percent_of_the_mean_size": 5.5, "mean_absolute_difference_in_changes_between_members_as_percent_of_their_mean_size": 27.0}, "ωB97M(2) against ωB97M-V": {"on_each_member's_sign": {"agree": 3, "disagree": 0}, "on_each_pair's_order": {"agree": 2, "disagree": 0, "too_close_to_tell": 1}, "mean_difference": -3.37, "mean_absolute_difference_as_percent_of_the_mean_size": 0.8, "mean_absolute_difference_in_changes_between_members_as_percent_of_their_mean_size": 12.2}, "CCSD(T) against ωB97M-V": {"on_each_member's_sign": {"agree": 3, "disagree": 0}, "on_each_pair's_order": {"agree": 2, "disagree": 0, "too_close_to_tell": 1}, "mean_difference": -5.13, "mean_absolute_difference_as_percent_of_the_mean_size": 1.2, "mean_absolute_difference_in_changes_between_members_as_percent_of_their_mean_size": 17.6}}}, {"quantity": "the length of the bond that breaks, in Å", "methods_and_checks": ["Relaxed in PBE0-D3(BJ), in the DFT code. On 33 measured gas-phase bond lengths, PBE0-D3(BJ) is off by a mean of 0.009 Å (0.5%), and passes the marks that were set beforehand."], "members": [{"member": "BHEt2", "PBE0-D3(BJ)": 1.205}, {"member": "BH2Et", "PBE0-D3(BJ)": 1.199}, {"member": "BH3", "PBE0-D3(BJ)": 1.193}]}]}